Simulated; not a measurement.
{"formula": "Mn2Al3Si3O11(OH)3", "space_group": "P2_1/m", "property": "relaxed structure and ground state", "method": {"name": "BEEF-vdW", "program": "VASP 6.6.1", "in_general": "The crystal is relaxed with density functional theory in VASP, a plane-wave PAW code, using BEEF-vdW, a nonlocal van der Waals functional that was trained on molecules, solids and surfaces, with spin. DFT starts from a learned potential's guess (PET-MAD or PET-OMat) where that lies near the starting structure, and from the starting structure too where the guess goes far. A few collinear magnetic orders are tried wherever a moment survives, and the relaxation keeps the starting symmetry unless such an order lowers it. All this is at 0 K, for perfectly ordered crystals, without zero-point energy, spin–orbit coupling or a Hubbard U. VASP gives the energies, forces and stresses, and our own optimiser moves the atoms and the cell, with the stress corrected for the finite cutoff.", "caveats": ["This is ideal sursassite. The mineral also holds some Ca, Mg and Fe."]}, "values": {"volume_Å3_per_atom": 9.47, "density_g_per_cm3": 3.52, "formation_energy_eV_per_atom": -2.337, "band_gap_eV": 2.7, "least_direct_gap_eV": 2.72, "magnetic_order": "antiferromagnetic", "net_spin_moment_μB_per_formula_unit": 0.0, "largest_atomic_spin_moment_μB": 4.25}, "structure": {"cell": {"a": 8.765, "b": 5.827, "c": 9.82, "beta": 109.28}, "sites": [["Mn", "2e", 0.2513, 0.25, 0.326], ["Mn", "2e", 0.3344, 0.25, 0.6891], ["Al", "2a", 0, 0, 0], ["Al", "2b", 0.5, 0, 0], ["Al", "2c", 0, 0, 0.5], ["H", "2e", 0.0515, 0.25, 0.7276], ["H", "2e", 0.2041, 0.25, 0.9664], ["H", "2e", 0.4493, 0.25, 0.1735], ["Si", "2e", 0.6584, 0.25, 0.4896], ["Si", "2e", 0.7064, 0.25, 0.8058], ["Si", "2e", 0.8076, 0.25, 0.194], ["O", "2e", 0.0604, 0.25, 0.6299], ["O", "2e", 0.0863, 0.25, 0.9244], ["O", "2e", 0.4141, 0.25, 0.0666], ["O", "2e", 0.4962, 0.25, 0.353], ["O", "2e", 0.5704, 0.25, 0.8909], ["O", "2e", 0.5932, 0.25, 0.6326], ["O", "2e", 0.9138, 0.25, 0.0839], ["O", "2e", 0.9479, 0.25, 0.3603], ["O", "4f", 0.1862, 0.5172, 0.167], ["O", "4f", 0.2272, 0.5142, 0.4988], ["O", "4f", 0.308, 0.5231, 0.8335]], "relaxed_in": "BEEF-vdW", "starting_structure": "a measured one from the Crystallography Open Database", "before_relaxation": {"space_group": "P2_1/m", "cell": {"a": 8.709, "b": 5.794, "c": 9.779, "beta": 108.95}, "sites": [["Mn", "2e", 0.2283, 0.25, 0.3252], ["Mn", "2e", 0.33, 0.25, 0.6869], ["Al", "2a", 0, 0, 0], ["Al", "2b", 0.5, 0, 0], ["Al", "2c", 0, 0, 0.5], ["H", "2e", 0.06, 0.25, 0.731], ["H", "2e", 0.2068, 0.25, 0.966], ["H", "2e", 0.44, 0.25, 0.176], ["Si", "2e", 0.6545, 0.25, 0.4941], ["Si", "2e", 0.7065, 0.25, 0.8067], ["Si", "2e", 0.8072, 0.25, 0.1917], ["O", "2e", 0.0627, 0.25, 0.631], ["O", "2e", 0.0879, 0.25, 0.9272], ["O", "2e", 0.4152, 0.25, 0.0706], ["O", "2e", 0.4888, 0.25, 0.3565], ["O", "2e", 0.5714, 0.25, 0.8935], ["O", "2e", 0.5893, 0.25, 0.6366], ["O", "2e", 0.9141, 0.25, 0.0807], ["O", "2e", 0.9487, 0.25, 0.3515], ["O", "4f", 0.1858, 0.5177, 0.1668], ["O", "4f", 0.2399, 0.5132, 0.4995], ["O", "4f", 0.3093, 0.5246, 0.837]]}}, "measured": ["The calculation began from the structure of COD 9013690 (Nagashima et al., American Mineralogist, 2009, doi:10.2138/am.2009.3223)."], "notes_on_the_results": {"notes": ["Relaxed Mn₂Al₃Si₃O₁₁(OH)₃: space group P2_1/m, 50 atoms in the primitive cell, 9.47 Å³ per atom, 3.52 g/cm³", "Neighbours: Mn1 has 6 O (5 at 2.07 to 2.35 and 1 at 2.79 Å) [MnO₆ octahedron, uneven bonds, angles 66 to 104°; 3 more O at 3.12 to 3.19 Å]. Mn2 has 7 O at 2.19 to 2.51 Å. Al1 and Al2 have 6 O at 1.86 to 2.02 Å [AlO₆ octahedron, angles 81 to 99°]. Al3 has 6 O (2 at 1.89, 2 at 1.95 and 2 at 2.00 Å) [AlO₆ octahedron, angles 81 to 99°]. H1 and H2 have 1 O at 0.98 to 0.99 Å, and face 1 O at 1.78 to 1.86 Å (O–H···O 167 to 172°). H3 has 1 O at 0.99 Å, and faces 1 O at 1.67 Å (O–H···O 176°). Si1, Si2 and Si3 have 4 O at 1.60 to 1.69 Å [SiO₄ tetrahedron, angles 103 to 114°]. O1 has 1 H at 0.99 Å, 2 Al at 1.89 Å (Al–O–Al 101°) and 1 Mn at 2.28 Å. O2 and O3 have 1 H at 0.98 to 0.99 Å and 2 Al at 1.86 to 1.90 Å (Al–O–Al 100 to 103°). O4 has 1 Si at 1.60 Å and 1 Mn at 2.07 Å (Si–O–Mn 135°). O5 has 1 Si at 1.67 Å, 2 Al at 2.02 Å and 1 Mn at 2.35 Å. O6 has 2 Si at 1.66 and 1.68 Å (127° apart) and 1 Mn at 2.51 Å. O7 has 1 Si at 1.64 Å and 2 Al at 1.95 Å. O8 has 1 Si at 1.69 Å, 2 Al at 1.95 Å and 1 Mn at 2.79 Å. O9 and O11 have 1 Si at 1.62 to 1.63 Å, 1 Al at 1.90 to 1.93 Å (Si–O–Al 118 to 121°) and 1 Mn at 2.14 to 2.19 Å. O10 has 1 Si at 1.68 Å, 1 Al at 2.00 Å (Si–O–Al 127°) and 2 Mn at 2.35 and 2.36 Å. The shortest Al–Al distance is 2.91 Å, Si–Si 2.99 Å, Al–Si 3.02 Å, Mn–Si 3.08 Å, Mn–Al 3.25 Å and Mn–Mn 3.40 Å.", "Formation energy: −2.337 eV per atom, from α-Mn (space group I-43m, taken as ferrimagnetic, unlike the real metal), fcc Al (space group Fm-3m), H₂ molecules, Si (space group Fd-3m) and O₂ molecules.", "Magnetism: antiferromagnetic, with no net moment. Spins are opposed in all of the Mn1–Mn2 pairs at 3.40 Å and in none at 4.70 Å. The spins form alternating (001) layers, 3.4 to 5.9 Å apart. The moments within atomic spheres, whose radii are about 0.4 of each atom's shortest bond and so grow with it, are Mn1 ±4.11, Mn2 ±4.25, O4 ±0.05, O11 ±0.03 μB. A doubled cell would be over our limit of 80 atoms, so spins that are one cell apart were parallel in every start.", "This is the lowest state found from four collinear starts. On the structure relaxed from parallel spins, rougher runs with fewer k-points give the states these energies in meV per Mn, by the share of Mn1–Mn2 pairs that are opposed: this order (all at 3.40 Å and none at 4.70 Å), −6.9; all at 3.40 Å and all at 4.70 Å, −5.7; none at 3.40 Å and all at 4.70 Å, −2.8; parallel, 0. With the full k-points, and relaxed only where that promised a gain, this state lies 6.9 meV per Mn below parallel spins. Relaxing this order promised next to no gain, so its structure is the one to which the parallel start relaxed.", "Band gap (BEEF-vdW): 2.70 eV, indirect, from the zone-boundary point k = (0.5, 0, 0) to the zone-boundary point k = (0.5, 0.5, 0). The least direct gap is 2.72 eV, at the zone-boundary point k = (0.5, 0, 0). Here k is in the reciprocal axes of the conventional cell."]}, "run_times": {"this_calculation": ["The learned potential PET-OMat, first guess at the structure, which DFT may not use (50 atoms): 17 s on 4 vCPUs (AMD EPYC).", "VASP, BEEF-vdW single point, 8 runs (50 atoms, spin-polarised): from 1.8 min (12 k-points, light settings) to 16 min (50 k-points) on 32 vCPUs, summing to 58 min.", "The learned potential PET-OMat, finite-difference Hessian to precondition DFT's relaxation (50 atoms): 19 s on 4 vCPUs (AMD EPYC).", "VASP, BEEF-vdW relaxation (50 atoms, 12 k-points, spin-polarised, 5 steps): 25 min on 32 vCPUs (AMD EPYC).", "VASP, BEEF-vdW single point with band energies (50 atoms, 50 k-points, bands at 98 k-points, spin-polarised): 56 min on 32 vCPUs (AMD EPYC).", "Together these used 74 vCPU-hours."]}}